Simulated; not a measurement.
{"formula": "Mg2CdS3", "space_group": "Fdd2", "property": "point defect", "of": {"defect": "Mg vacancy", "site": ["Mg", "8a", 0, 0, 0]}, "method": {"name": "HSE06 supercell at one k-point, with the atoms held where r²SCAN left them after a search in PBEsol, and corrected for its size", "program": "VASP 6.6.1, with our DFT code for the band gap and the permittivities, and pydefect 0.10.1 for the correction", "known_error": "This sort of defect wasn't checked systematically, but donors' levels deeper than 0.1 eV were 0.3 eV from measured ones on average, and anion vacancies' 0.5 eV; it binds localised holes less deeply than our study in r²SCAN, by up to 2 eV in the widest gaps."}, "notes": ["The remaining notes are on the crystal's structure and ground state.", "The gap in r²SCAN is typically 20 to 30% too narrow, by our tests."], "caution": "Some of these results are doubtful; see the notes after them.", "values": {"stable_charges": null, "transition_levels": null}, "structure": {"cell": {"a": 8.102, "b": 24.308, "c": 11.464}, "sites": [["Mg", "8a", 0, 0, 0], ["Mg", "8a", 0, 0, 0.4994], ["Mg", "16b", 0.0008, 0.166, 0.4989], ["Cd", "16b", 0.0007, 0.3319, 0.4992], ["S", "16b", 0.0003, 0.2464, 0.3703], ["S", "16b", 0.0077, 0.0814, 0.8751], ["S", "16b", 0.0073, 0.4171, 0.8775]], "relaxed_in": "r²SCAN", "starting_structure": "a calculated one from the Alexandria database"}, "ground_state": {"method": "r²SCAN", "program": "our DFT code", "energy_above_hull_meV_per_atom": 21, "magnetic_order": "none"}, "notes_on_the_results": {"notes": ["Charges from +4 to −2 were calculated, in a supercell of 72 atoms whose images lie 11.5 Å apart. There, at one mean-value k-point, away from Γ, VASP relaxed 50 defect structures with PBEsol, and then, with r²SCAN, the best at each charge that the defect held. A relaxation stops, often at its first step in the second functional, once it is predicted to gain under 4 meV more in the first or 8 meV in the second, and that gain is counted. One that runs out of steps may have up to 50 meV left. The size correction (after Kumagai and Oba) uses a static permittivity of 7.0 to 7.1 by axis. Of three sites it is on the one that is lowest at a charge of −2, by 0.01 and 0.01 eV in PBEsol. Its other charges were started only there, and on another site its levels may differ.", "VASP then ran HSE06 on eight of the defect's structures and on the perfect cell, with the atoms held. Those are the states that were stable in r²SCAN or might become so, and the hybrid hasn't tested any other charge. The valence-band top is the perfect cell's highest level, moved by r²SCAN's step from its k-point to the true top, and the gap of 3.6 eV is HSE06's by our DFT code.", "Its levels in HSE06 aren't settled, since not every run finished soundly.", "Counting from the valence-band top, the study from r²SCAN's energies, in the same gap, has (+4/+2) at 0.20 eV; (+2/−1) unsettled at 1.13 eV; (−1/−2) at 2.02 eV. That study's energy at a charge of −1 isn't plain r²SCAN's, whose self-interaction tends to spread a carrier. The trapped hole's energy is taken from its orbital, as calculated in the same structure without that carrier.", "These further numbers aren't settled. By HSE06's own states, at +4, +3, +2, +1, 0, −1 and −2, (+4/+2) lies 0.29 eV above the valence-band top, (+2/0) lies 1.20 eV above the valence-band top, the metastable (−1/−2) lies 1.51 eV above the valence-band top and (0/−2) lies 1.69 eV above the valence-band top."]}, "run_times": {"this_property": ["Our DFT code, r²SCAN single point (24 atoms, 25 k-points): 18 s on 4 vCPUs (Intel Xeon 6975P-C).", "Our DFT code, HSE06 single point (24 atoms, 15 k-points): 1.9 min on 16 vCPUs (Intel Xeon).", "Our DFT code, r²SCAN single point with band energies (24 atoms, 32 k-points, bands at 4 k-points): 29 s on 4 vCPUs (Intel Xeon 6975P-C).", "Our DFT code, r²SCAN DFPT Γ-point phonons, permittivity and Born charges with their ground state (24 atoms, 25 k-points, further k-points of its own for the field's response): 98 s on 16 vCPUs (AMD EPYC).", "pydefect, finite-size charge corrections, 60 runs: 1 to 6 s each on 4 vCPUs, summing to 2.3 min.", "Its runs, timed or not, include those on the perfect crystal, and the semilocal search for the defect's structures."]}}